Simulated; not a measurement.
{"formula": "MoRu2Zn", "space_group": "P4/mmm", "property": "orbital make-up of the electronic states", "method": {"name": "r²SCAN, with Löwdin's projections of the states", "program": "our DFT code", "known_error": "In our tests on 61 crystals, our DFT code and VASP agreed within 0.05 eV on a centre and 1 point on a share nine times in ten, but another choice of orbitals often changes a share by 10 to 60% of itself, and typically moves a centre by 0.1 eV, or by 0.3 for an early metal's d and 0.7 for a metal's p."}, "notes": ["Our DFT code projects the states on free atoms' orbitals, made orthogonal by Löwdin's method, and our own script averages over energy, so counts and shares are approximate.", "A shell's centre is the mean energy of the middle 80% of its filled states, over all its element's atoms, and its marks are the means around their 10% and 90% points. Its count includes its share of the bonds, so a formally empty shell has one too.", "In our tests against measurement (in arXiv:1505.05245 and arXiv:2007.11150), r²SCAN put the d states of Zn and Cd 1.6 to 3.2 eV too high.", "Energies are from the Fermi level, and states are counted down to −12 eV, or −17 for Mo 4d and Zn 3d. A shell may have gaps between its marks, so its centre is a mean and needn't be a level. Weight in a distant band can pull a mark far out, and the centre too.", "Densities of states are of both spins, and are converged to about 5%, except beside narrow peaks and in dips. Those at the Fermi level are averaged over about 0.1 eV, so beside a steep edge they take in its tail.", "The rest of the states lies in shells that aren't named, such as most elements' outer s, or in no orbital, as between the atoms. Most metals' empty p shells aren't projected on, so their neighbours' counts and shares take in part of that weight."], "values": {"filled_shells": {"Mo 4d": {"electrons_per_atom": 5.0, "centre_eV": -3.64, "lower_mark_eV": -5.4, "upper_mark_eV": -1.1}, "Ru 4d": {"electrons_per_atom": 7.4, "centre_eV": -2.85, "lower_mark_eV": -5.3, "upper_mark_eV": -1.0}, "Zn 3d": {"electrons_per_atom": 10.0, "centre_eV": -7.25, "lower_mark_eV": -7.5, "upper_mark_eV": -6.3}}, "states_at_the_fermi_level_per_eV_per_atom": 0.64, "mean_states_per_eV_per_atom_in_ranges_from_the_fermi_level": {"−1.5 to 0 eV": 0.83, "−0.3 to 0 eV": 0.46, "0 to 0.3 eV": 0.75, "0 to 1.5 eV": 0.96}, "shares_at_the_fermi_level_percent": {"Ru 4d": 45, "Mo 4d": 42, "Zn 3d": 1, "the rest": 12}, "states_at_the_fermi_level_per_eV_per_atom_of_its_element": {"Mo 4d": 1.07, "Ru 4d": 0.58, "Zn 3d": 0.018}}, "structure": {"cell": {"a": 3.063, "c": 5.982}, "sites": [["Mo", "1a", 0, 0, 0], ["Ru", "2h", 0.5, 0.5, 0.2513], ["Zn", "1b", 0, 0, 0.5]], "relaxed_in": "r²SCAN", "starting_structure": "a calculated one from the Alexandria database"}, "ground_state": {"method": "r²SCAN", "program": "our DFT code", "energy_above_hull_meV_per_atom": 45, "magnetic_order": "none"}, "notes_on_the_results": {"notes": ["Within 1.5 eV of the Fermi level the density of states, per eV and atom and averaged over about 0.1 eV, is highest (1.52) at −1.25 eV. It stays above half of that from −1.83 to −0.73 eV, which reaches beyond those 1.5 eV. Within 1.5 eV of the Fermi level it is lowest (0.28) at −0.35 eV.", "The remaining notes are on the crystal's structure and ground state.", "The crystal lies 45 meV per atom above another structure of this formula, one built by analogy with a form of WRu₂Zn, in space group Fm-3m."]}, "run_times": {"this_property": ["Our DFT code, r²SCAN single point with density of states (4 atoms, 864 k-points, 4,851-point k-mesh for the density of states): 26 s on 4 vCPUs (Intel Xeon)."]}}